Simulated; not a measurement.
{"formula": "C10H12Co2N2O10", "space_group": "P2_1/c", "property": "band gap", "method": {"name": "HSE06, without phonons or spin–orbit coupling", "program": "dft", "known_error": "In our tests on 44 magnetic insulators of 3d metals, HSE06 missed the measured gap, mostly an edge of absorption, by 0.7 eV on average, and was usually too wide."}, "notes": ["Whether the gap is direct is judged in the zone of the magnetic cell, which is twice as large as the crystal's primitive cell and folds its bands.", "Excitations within a partly filled d shell can absorb light far below this gap.", "The remaining notes are on the crystal's structure and ground state.", "r²SCAN+rVV10 can choose the wrong magnetic order, or give one to a crystal that really has none."], "caution": "The crystal's structure or ground state is in some doubt; see the notes after the results.", "structure": {"cell": {"a": 6.803, "b": 13.994, "c": 9.857, "beta": 131.42}, "sites": [["N", "4e", 0.0997, 0.071, 0.4595], ["H", "4e", 0.0425, 0.5389, 0.5974], ["H", "4e", 0.2008, 0.089, 0.9057], ["H", "4e", 0.2574, 0.6389, 0.1758], ["H", "4e", 0.4361, 0.5118, 0.1052], ["H", "4e", 0.4267, 0.2105, 0.8058], ["H", "4e", 0.359, 0.7056, 0.4767], ["Co", "4e", 0.2649, 0.1885, 0.4222], ["C", "4e", 0.0481, 0.1049, 0.9109], ["C", "4e", 0.1411, 0.5766, 0.0968], ["C", "4e", 0.1842, 0.1564, 0.0884], ["C", "4e", 0.1556, 0.6647, 0.7547], ["C", "4e", 0.2405, 0.5064, 0.0571], ["O", "4e", 0.0942, 0.7471, 0.771], ["O", "4e", 0.1899, 0.1173, 0.2056], ["O", "4e", 0.2917, 0.2364, 0.1121], ["O", "4e", 0.3781, 0.6281, 0.8709], ["O", "4e", 0.4563, 0.194, 0.9155]], "relaxed_in": "r²SCAN+rVV10", "starting_structure": "a measured one from the Crystallography Open Database"}, "values": {"band_gap_eV": 3.5, "gap_type": "direct", "least_direct_gap_eV": 3.5}, "ground_state": {"method": "r²SCAN+rVV10", "program": "dft", "energy_above_hull_meV_per_atom": 148, "band_gap_eV": 1.56, "magnetic_order": "antiferromagnetic"}, "notes_on_the_results": {"notes": ["The remaining notes are on the crystal's structure and ground state.", "Its volume ends 6% smaller than in the measured structure from which it began."]}, "run_times": {"this_property": ["HSE06 single point (144 atoms, 4 k-points, spin-polarised): 2.2 min on 32 vCPUs (AMD EPYC)."]}}